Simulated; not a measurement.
{"formula": "PbUTaS6", "space_group": "P-31c", "property": "refractive index and optical absorption", "method": {"name": "r²SCAN+rVV10 by independent particles, moved to HSE06's gap, without excitons, local fields, phonons or spin–orbit coupling", "program": "dft", "known_error": "We have no test on magnets, and in our tests on 54 other crystals with direct gaps over 1.2 eV, it missed the refractive index measured below the gap by 3% on average."}, "notes": ["In a magnet one shift for all transitions is crude, and those within an ion's own shell, which colour many such crystals, are missing. With Pb and uranium, spin–orbit coupling could lower the edge by anything from almost nothing to about 1.2 eV, and no value from this spectrum is corrected for that. If p, d or f levels of Pb and uranium form a band edge, spin–orbit coupling mixes them, which can brighten a weak or forbidden transition, though not one that parity forbids, and can shrink the spread between polarisations. r²SCAN+rVV10 misplaces the f levels of uranium, so the transitions from or to them are unreliable.", "Spin–orbit coupling, which is left out, splits a partly filled f shell, and may change the gap and this spectrum markedly.", "The onsets share the error of HSE06's gap. We have no test on such magnets, and in our tests on four magnetic dioxides of actinides HSE06 missed the measured gap by 0.3 eV on average.", "The remaining notes are on the crystal's structure and ground state.", "A partly filled 5f shell has several states in r²SCAN, and a calculation can end in one that is up to 0.1 eV per atom above the lowest, with another gap and another ranking of the magnetic orders.", "The ground state's moments on uranium are the spins alone, without the orbital moments that spin–orbit coupling brings. The real moments on uranium, and their order, may be quite different, or they may vanish.", "r²SCAN puts the filled 5f levels of uranium too high and the empty ones too low, so the real gap may be much wider than r²SCAN's.", "The ground state's band edges weren't searched for again with spin–orbit coupling, so its gap with that may be too wide. The ground state's two gaps alone don't show whether spin–orbit coupling has inverted the bands.", "With spin–orbit coupling a gap in r²SCAN+rVV10 is usually too narrow, unless the bands are inverted, so it needn't be nearer the real one than the gap without.", "r²SCAN+rVV10 can choose the wrong magnetic order, or give one to a crystal that really has none."], "caution": "Some of these results are doubtful; see the notes after them.", "structure": {"cell": {"a": 6.563, "c": 12.145}, "sites": [["Pb", "2b", 0, 0, 0], ["U", "2c", "1/3", "2/3", 0.25], ["Ta", "2d", "2/3", "1/3", 0.25], ["S", "12i", 0.0187, 0.3809, 0.6317]], "relaxed_in": "r²SCAN+rVV10", "starting_structure": "a calculated one from the Alexandria database"}, "values": {"refractive_index_at_long_wavelengths": 3.16, "electronic_permittivity": 9.99, "refractive_index_at_589_nm": 4.16, "refractive_index_at_589_nm_by_polarisation": {"across c": 4.1, "along c": 4.28}, "birefringence_at_long_wavelengths": 0.094, "birefringence_at_589_nm": 0.201, "abbe_number": null, "onset_of_direct_absorption_at_1_per_μm_eV": 1.42, "onset_above_band_gap_eV": 0.46, "onset_of_direct_absorption_at_10_per_μm_eV": 1.99, "direct_absorption_at_589_nm_per_μm": 19, "efficiency_of_an_ideal_solar_cell_0.5_μm_thick_by_direct_absorption_percent": 20.5}, "ground_state": {"method": "r²SCAN+rVV10", "program": "dft", "energy_above_hull_meV_per_atom": 51, "magnetic_order": "antiferromagnetic"}, "notes_on_the_results": {"notes": ["Every transition is moved up by 0.48 eV, which makes the least direct gap 1.00 eV, as in HSE06. The band gap in HSE06 is 0.96 eV, and without phonons nothing is absorbed between the two.", "The transition across r²SCAN+rVV10's least direct gap is forbidden or nearly so: its Kane energy 2|p|²/m is under 0.01 eV. The first transition at that point whose mean Kane energy is 1 eV or more lies 1.16 eV higher.", "Direct absorption that is under 1 per μm, but can still matter in a thick piece, begins at the least direct gap of 1.00 eV.", "Some polarisation reaches 1 per μm at 1.36 eV, and at 1.44 eV all of them do, a spread of 0.08 eV. By axis, it is first reached at 1.39 eV across c and 1.44 eV along c.", "Up to 8 eV, the mean ε₂, smoothed by 0.1 eV, has peaks of 13 at 3.0 eV and 7.6 at 5.4 eV.", "Light of 589 nm lies above the direct gap, so the index there is the real part of a complex one, which we haven't tested and which can change fast with the wavelength. The mean index doesn't rise from 656 nm to 486, where it is 3.99 and 3.75, so it has no Abbe number.", "Sunlight (AM1.5G) offers 50.5 mA/cm² above the band gap of 0.96 eV, of which a film 500 nm thick on a mirror, with no reflection at its front, absorbs 33.6. With only the radiative loss of a perfect absorber with that gap, a film's efficiency would be 20.5%.", "The order of its spins splits polarisations that the given structure makes alike, so the spread of the onsets is unsure, and the birefringence may owe something to that order."]}, "run_times": {"this_property": ["HSE06 single point with band energies, 2 runs (36 atoms, 8 k-points, bands at 5 k-points, spin-polarised): 19 to 22 min each on 32 vCPUs (Intel Xeon).", "PBEsol+U single point, 2 runs (36 atoms, 4 k-points, spin-polarised): 49 s to 2.9 min each on 4 vCPUs (Intel Xeon).", "PBEsol+U search for the lowest filling of the orbitals (36 atoms, 4 k-points, spin-polarised, light settings): 2.9 min on 4 vCPUs (Intel Xeon).", "r²SCAN+rVV10 single point with independent-particle optics, 2 runs (36 atoms, 54 k-points, spin-polarised): 3.9 min (1 k-point for the optics, 121 empty bands) and 3.6 h (232 empty bands, k·p interpolation between the k-points) on 16 vCPUs (Intel Xeon).", "Together these used 81 vCPU-hours."]}}